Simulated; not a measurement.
{"formula": "Ca2PtAu", "space_group": "Amm2", "property": "orbital make-up of the electronic states", "method": {"name": "r²SCAN, with Löwdin's projections of the states", "program": "our DFT code", "known_error": "In our tests on 61 crystals, our DFT code and VASP agreed within 0.05 eV on a centre and 1 point on a share nine times in ten, but another choice of orbitals often changes a share by 10 to 60% of itself, and typically moves a centre by 0.1 eV, or by 0.3 for an early metal's d and 0.7 for a metal's p."}, "notes": ["Our DFT code projects the states on free atoms' orbitals, made orthogonal by Löwdin's method, and our own script averages over energy, so counts and shares are approximate.", "A shell's centre is the mean energy of the middle 80% of its filled states, over all its element's atoms, and its marks are the means around their 10% and 90% points. Its count includes its share of the bonds, so a formally empty shell has one too.", "Energies are from the Fermi level, and states are counted down to −12 eV. A shell may have gaps between its marks, so its centre is a mean and needn't be a level. Weight in a distant band can pull a mark far out, and the centre too.", "Densities of states are of both spins, and are converged to about 5%, except beside narrow peaks and in dips. Those at the Fermi level are averaged over about 0.1 eV, so beside a steep edge they take in its tail.", "The empty d shell of Ca is projected on for the shares, and not for the counts.", "The d shell of Ca is wide enough to take in part of the neighbours' states, so its weight at the Fermi level can be too high.", "These states are calculated without spin–orbit coupling, which would split Au 5d and Pt 5d."], "caution": "Some of these results are doubtful; see the notes after them.", "values": {"filled_shells": {"Pt 5d": {"electrons_per_atom": 9.5, "centre_eV": -2.6, "lower_mark_eV": -4.2, "upper_mark_eV": -1.9}, "Au 5d": {"electrons_per_atom": 9.8, "centre_eV": -4.99, "lower_mark_eV": -5.4, "upper_mark_eV": -3.6}}, "states_at_the_fermi_level_per_eV_per_atom": 0.34, "mean_states_per_eV_per_atom_in_ranges_from_the_fermi_level": {"−1.5 to 0 eV": 0.2, "−0.3 to 0 eV": 0.32, "0 to 0.3 eV": 0.36, "0 to 1.5 eV": 0.59}, "shares_at_the_fermi_level_percent": {"Ca 3d": 36, "Pt 5d": 8, "Au 5d": 2, "the rest": 54}, "states_at_the_fermi_level_per_eV_per_atom_of_its_element": {"Ca 3d": 0.24, "Pt 5d": 0.11, "Au 5d": 0.029}}, "structure": {"cell": {"a": 4.452, "b": 3.98, "c": 10.793}, "sites": [["Ca", "2a", 0, 0, 0], ["Ca", "2b", 0.5, 0, 0.2815], ["Pt", "2a", 0, 0, 0.7208], ["Au", "2b", 0.5, 0, 0.5628]], "relaxed_in": "r²SCAN", "starting_structure": "a calculated one from the Alexandria database"}, "ground_state": {"method": "r²SCAN", "program": "our DFT code", "energy_above_hull_meV_per_atom": 10, "magnetic_order": "none"}, "notes_on_the_results": {"notes": ["Within 1.5 eV of the Fermi level the density of states, per eV and atom and averaged over about 0.1 eV, is highest (1.01) at +1.25 eV. Within 1.5 eV of the Fermi level it is lowest (0.071) at −1.20 eV.", "The rest of the states lies in shells that aren't named, such as most elements' outer s, or in no orbital, as between the atoms. At the Fermi level it is so large that the named shells are a poor description. Most metals' empty p shells aren't projected on, so their neighbours' counts and shares take in part of that weight.", "The remaining notes are on the crystal's structure and ground state.", "The crystal lies 10 meV per atom above another structure of this formula, one from Alexandria in space group P2_1/m."]}, "run_times": {"this_property": ["Our DFT code, r²SCAN single point with density of states, 2 runs (4 atoms, 800 k-points, 4,860-point k-mesh for the density of states): 24 to 26 s each on 16 vCPUs (AMD EPYC).", "Of these, the runs added for the analysis of the shells (methods run: r²SCAN) used 6.4 vCPU-minutes.", "Of these, the runs added for the analysis of the Fermi level (methods run: r²SCAN) used 6.9 vCPU-minutes.", "A calculation may also rest on runs that weren't added for it."]}}